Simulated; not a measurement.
{"formula": "C6H13NO4", "space_group": "P2/c", "property": "electric field gradients and quadrupole couplings", "method": {"name": "r²SCAN+rVV10", "program": "dft", "known_error": "In our tests on 74 crystals, 83 quadrupole couplings of various elements lay typically 10% from the measured ones, and within 25% four times in five, though small ones can be far off."}, "notes": ["The gradients are for atoms at rest. Vzz is the tensor's principal value of largest size. A coupling is the size of eQVzz/h, for the isotope's tabulated quadrupole moment Q (Stone, IAEA, INDC(NDS)-0833, 2021). A site's number counts its element's sites in the structure's order.", "Our tests had no ²H, and no ¹⁴N in a molecule. Where water or a CH₃, NH₃ or NH₄ group turns, a measured coupling is an average, and can be far smaller.", "The remaining notes are on the crystal's structure and ground state.", "Another structure of this formula may hold other molecules, as an isomer does, and then isn't a form of the same compound.", "The gap in r²SCAN+rVV10 is typically 20 to 30% too narrow, by our tests."], "caution": "Some of these results are doubtful; see the notes after them.", "structure": {"cell": {"a": 8.404, "b": 5.45, "c": 10.916, "beta": 123.72}, "sites": [["C", "4g", 0.0456, 0.1003, 0.3336], ["C", "4g", 0.3533, 0.4105, 0.747], ["C", "4g", 0.407, 0.2721, 0.1159], ["H", "2a", 0, 0, 0], ["H", "4g", 0.2523, 0.4721, 0.252], ["H", "4g", 0.2829, 0.3042, 0.6459], ["H", "4g", 0.3096, 0.1475, 0.1204], ["H", "4g", 0.3291, 0.391, 0.0198], ["H", "4g", 0.4266, 0.2904, 0.8427], ["H", "4g", 0.4809, 0.1721, 0.3844], ["O", "4g", 0.0625, 0.0048, 0.1299], ["O", "4g", 0.2058, 0.1896, 0.417], ["N", "2f", 0.5, 0.4304, 0.25]], "relaxed_in": "r²SCAN+rVV10", "starting_structure": "a measured one from the Crystallography Open Database"}, "values": {"sites": {"C1": {"Vzz_1e21_V_per_m2": 3.76, "asymmetry": 0.49}, "C2": {"Vzz_1e21_V_per_m2": 4.17, "asymmetry": 0.16}, "C3": {"Vzz_1e21_V_per_m2": 4.14, "asymmetry": 0.07}, "H1": {"Vzz_1e21_V_per_m2": 0.31, "asymmetry": 0.61, "isotope": "2H", "quadrupole_coupling_size_MHz": 0.021, "highest_NQR_line_MHz": 0.019}, "H2": {"Vzz_1e21_V_per_m2": 2.71, "asymmetry": 0.09, "isotope": "2H", "quadrupole_coupling_size_MHz": 0.187, "highest_NQR_line_MHz": 0.145}, "H3": {"Vzz_1e21_V_per_m2": 2.64, "asymmetry": 0.07, "isotope": "2H", "quadrupole_coupling_size_MHz": 0.182, "highest_NQR_line_MHz": 0.14}, "H4": {"Vzz_1e21_V_per_m2": 2.71, "asymmetry": 0.07, "isotope": "2H", "quadrupole_coupling_size_MHz": 0.187, "highest_NQR_line_MHz": 0.144}, "H5": {"Vzz_1e21_V_per_m2": 2.69, "asymmetry": 0.08, "isotope": "2H", "quadrupole_coupling_size_MHz": 0.186, "highest_NQR_line_MHz": 0.143}, "H6": {"Vzz_1e21_V_per_m2": 2.74, "asymmetry": 0.07, "isotope": "2H", "quadrupole_coupling_size_MHz": 0.19, "highest_NQR_line_MHz": 0.146}, "H7": {"Vzz_1e21_V_per_m2": 2.67, "asymmetry": 0.09, "isotope": "2H", "quadrupole_coupling_size_MHz": 0.184, "highest_NQR_line_MHz": 0.142}, "O1": {"Vzz_1e21_V_per_m2": 10.8, "asymmetry": 0.65, "isotope": "17O", "quadrupole_coupling_size_MHz": 6.68, "highest_NQR_line_MHz": 1.87}, "O2": {"Vzz_1e21_V_per_m2": -14.2, "asymmetry": 0.18, "isotope": "17O", "quadrupole_coupling_size_MHz": 8.78, "highest_NQR_line_MHz": 2.62}, "N": {"Vzz_1e21_V_per_m2": 0.116, "asymmetry": 0.87, "Vzz_axis": "at 39° to its shortest bond (to C)", "isotope": "14N", "quadrupole_coupling_size_MHz": 0.057, "highest_NQR_line_MHz": 0.055}}}, "ground_state": {"method": "r²SCAN+rVV10", "program": "dft", "energy_above_hull_meV_per_atom": 154, "magnetic_order": "none"}, "notes_on_the_results": {"notes": ["By Löwdin's projections, N's p orbital along the axis of Vzz holds 1.22 electrons, and the two across it 1.23 each on average. These counts move charge from anions to cations, so they compare only between sites with like neighbours, and to about 0.03 electron. In our tests an imbalance of under 0.2 electron followed the gradient poorly.", "Where the asymmetry is near 1, Vzz's sign and axis say little.", "The remaining notes are on the crystal's structure and ground state.", "Its volume ends 5% smaller than in the measured structure from which it began. The calculation leaves out thermal and zero-point expansion.", "Another structure of this formula, a measured one (COD 2211746) in space group P2/c too but with its atoms arranged differently, lies 44 meV per atom below the crystal."]}, "run_times": {"this_property": ["r²SCAN+rVV10 single point with electric field gradients (48 atoms, 100 k-points): 23 s on 16 vCPUs (AMD EPYC).", "r²SCAN+rVV10 single point (48 atoms, 100 k-points): 22 s on 16 vCPUs (AMD EPYC).", "Together these used 12 vCPU-minutes."]}}